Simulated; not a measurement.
{"reaction": "SbH2(NHtBu) → SbH2(NH2) + Me2C=CH2", "what": "Loss of an alkene from NHtBu in (tert-butylamido)dihydridoantimony, in the gas", "ligands": {"NHtBu": "tert-butylamido", "NH2": "amido"}, "about": "Each species is calculated as one uncharged molecule in vacuum, in its lowest form found, whatever its form in a real solid, liquid or vapour. Molecules are chosen to fill series, and some have never been made.", "series": ["Loss of an alkene from NHtBu in MH2(NHtBu), in the gas", "Loss of an alkene from X in SbH2X, in the gas"], "method": {"program": "The DFT code, in Gaussian basis sets, with all electrons and scalar relativity (X2C).", "structures": "Shapes, conformers and spins were searched with the learned potential OrbMol-v2. The lowest few of each spin were then relaxed in PBE0-D3(BJ), which also gave the harmonic vibrations. That used x2c-TZVPPall on C and H, and the energies' basis on other atoms.", "energies": "Single points on those structures, each with a search for lower electronic states, in x2c-TZVPPall (quadruple zeta from K on) with added diffuse functions, and with no counterpoise correction. Open shells are unrestricted, and so is a singlet where that lowers it. Each species has the spin that is lowest in ωB97M-V, which is the main method. ωB97M(2) is a double hybrid.", "CCSD(T)": "On restricted Hartree–Fock orbitals, in x2c-TZVPPall, plus MP2's change on going to x2c-QZVPPall with added diffuse functions. Hf to Hg instead have cc-pwCVTZ-PP and cc-pwCVQZ-PP, with core potentials. The valence is correlated, with any shells just under it, and the rest is frozen. It isn't extrapolated to a complete basis.", "thermal_terms": "An ideal gas at 1 bar, of rigid rotors with PBE0-D3(BJ)'s unscaled harmonic vibrations. The entropy of modes under about 100 cm⁻¹ is damped by Grimme's formula. Only one conformer counts, so entropies and free energies of floppy molecules are rough. All the methods share these terms, and the spin–orbit shift.", "charges_and_bond_orders": "Intrinsic charges and spin populations come from the DFT code's own form of intrinsic atomic orbitals, and bond orders are Wiberg–Mayer indices in similar orbitals.", "spin_orbit_coupling": "Its shift is that of self-consistent two-component PBE0, in a triple-zeta basis with spin–orbit core potentials on heavy atoms. A light degenerate radical has its first-order lowering instead, and a free F, Cl or Br atom has its hydride's shift plus that lowering (an atom's from the DFT code's built-in PBE atom)."}, "check_against_measurements": "This kind of step is unchecked, as the check had no such case. On 16 measured enthalpies of reductive elimination (of H2, CH4, SiH4 or a halogen, mostly from groups 13 and 14), ωB97M-V is off by a mean of 11 kJ/mol (3.7%), and passes the marks that were set beforehand.", "check_of_the_search": "Of 139 random reactions that were searched again, with 2.5 times the effort and other random starts, 0 of 263 species and 2 of 32 saddles came out over 4 kJ/mol lower. The largest fall in a barrier was 41 kJ/mol (13%). The reaction enthalpies moved by a mean of 0.1 kJ/mol (0.04%). That leaves out 1 whose repeat hadn't ended.", "products_less_reactants": {"enthalpy_at_298_K_kJ_per_mol": {"ωB97M-V": 64.8, "PBE0-D3(BJ)": 71.1, "r²SCAN-D4": 63.4, "ωB97M(2)": 69.1, "CCSD(T)": 67.0}, "agreement": "The 5 values agree on its sign. They span 8 kJ/mol, or 12% of ωB97M-V's.", "its_parts_kJ_per_mol": {"ωB97M-V electronic energy": 74.2, "spin–orbit shift": 0.0, "PBE0-D3(BJ) zero-point energy": -12.9, "heating to 298 K": 3.5}, "PBE0-D3(BJ)_entropy_at_298_K_J_per_mol_K": 182, "ωB97M-V_Gibbs_energy_at_1_bar_kJ_per_mol": {"298 K": 10, "500 K": -27, "700 K": -64}, "D3(BJ)_dispersion's_part_of_PBE0's_value_kJ_per_mol": 16.8}, "barrier": {"path": "One step, in the reactant's spin, in which a hydrogen moves from the alkyl group's second carbon to the ligand's donor atom, whose bond to that group breaks. No other mechanism was searched, and one may be faster.", "search": "It's the lowest found in 24 tries with the learned potential OrbMol-v2, refined in PBE0-D3(BJ). Only the potential's own saddle, which lies close by, was followed downhill to both sides.", "check_against_measurements": "This kind of step is unchecked, as the check had no such case. A check on 9 measured activation energies (of β-hydride elimination from alkyls of B, Al and Ga, and of the decay of SiH4, Si2H6 and GeH4) missed its marks, as only 5 gave a saddle in PBE0. With ωB97M-V added for such saddles, 9 of the same cases give one, and ωB97M-V is off by a mean of 10 kJ/mol (6.3%), and most on Si2H6, whose saddle lies under its products. Its changes between like molecules are 83% off, and too few are clear for a verdict.", "from_the_separate_reactants_to_the_saddle_without_tunnelling": {"enthalpy_at_298_K_kJ_per_mol": {"ωB97M-V": 280.2, "PBE0-D3(BJ)": 259.5, "r²SCAN-D4": 247.9, "ωB97M(2)": 280.5, "CCSD(T)": 274.2}, "agreement": "The 5 values agree on its sign. They span 33 kJ/mol, or 12% of ωB97M-V's.", "its_parts_kJ_per_mol": {"ωB97M-V electronic energy": 297.7, "spin–orbit shift": -0.3, "PBE0-D3(BJ) zero-point energy": -18.2, "heating to 298 K": 1.0}, "PBE0-D3(BJ)_entropy_at_298_K_J_per_mol_K": 8, "ωB97M-V_Gibbs_energy_at_1_bar_kJ_per_mol": {"298 K": 278, "500 K": 277, "700 K": 277}, "D3(BJ)_dispersion's_part_of_PBE0's_value_kJ_per_mol": -0.4}, "saddle_in_PBE0-D3(BJ)": {"imaginary_wavenumber_cm⁻¹": 1195, "breaking": [{"bond": "C–H", "length_Å": 1.688, "order": 0.28}, {"bond": "N–C", "length_Å": 1.577, "order": 0.83}], "forming": [{"bond": "N–H", "length_Å": 1.143, "order": 0.59}], "moving_hydrogen's_intrinsic_charge_e": 0.29, "centre's_intrinsic_charge_e": 0.46, "atoms_Å": "Sb 0.000 0.000 0.000; H 0.427 1.631 -0.297; H 1.152 -0.530 -1.152; C -1.156 -1.388 -3.506; C -2.078 -1.185 -2.319; C -3.444 -0.671 -2.605; C -2.062 -2.374 -1.379; N -1.593 0.071 -1.498; H -0.114 -1.540 -3.210; H -1.204 -0.531 -4.182; H -1.478 -2.267 -4.066; H -3.597 -0.263 -3.601; H -4.270 -1.283 -2.253; H -2.708 0.320 -1.452; H -1.052 -2.639 -1.049; H -2.678 -2.181 -0.499; H -2.476 -3.241 -1.895; H -1.276 0.743 -2.199"}}, "rates": {"method": "Transition-state theory for this one path, with no tunnelling or recrossing. It's capped where the step or its reverse would outrun the collisions of hard spheres 5 Å across. It's the forward rate alone, in the high-pressure limit, so a small molecule at a reactor's pressure can be far slower, and a surface far faster. The rates aren't checked against measurements, and an error of 10 kJ/mol changes one 8-fold at 300 °C. The methods share their entropies, whose error can be tenfold too, and isn't in the spread.", "200 °C": {"log10_of_the_rate_per_s": {"ωB97M-V": -17.6, "PBE0-D3(BJ)": -15.3, "r²SCAN-D4": -14.0, "ωB97M(2)": -17.6, "CCSD(T)": -17.0}, "spread_across_methods_in_powers_of_ten": 3.6, "in_ωB97M-V": {"set_by": "the saddle", "ΔH_kJ_per_mol": 281, "log10_of_the_prefactor_of_exp(−ΔH/RT)_per_s": 13.4}}, "300 °C": {"log10_of_the_rate_per_s": {"ωB97M-V": -12.2, "PBE0-D3(BJ)": -10.3, "r²SCAN-D4": -9.2, "ωB97M(2)": -12.2, "CCSD(T)": -11.6}, "spread_across_methods_in_powers_of_ten": 3.0, "in_ωB97M-V": {"set_by": "the saddle", "ΔH_kJ_per_mol": 281, "log10_of_the_prefactor_of_exp(−ΔH/RT)_per_s": 13.4}}, "400 °C": {"log10_of_the_rate_per_s": {"ωB97M-V": -8.3, "PBE0-D3(BJ)": -6.7, "r²SCAN-D4": -5.8, "ωB97M(2)": -8.4, "CCSD(T)": -7.9}, "spread_across_methods_in_powers_of_ten": 2.5, "in_ωB97M-V": {"set_by": "the saddle", "ΔH_kJ_per_mol": 281, "log10_of_the_prefactor_of_exp(−ΔH/RT)_per_s": 13.4}}}, "species": [{"species": "SbH2(NHtBu)", "name": "(tert-butylamido)dihydridoantimony", "formula": "C4H12NSb", "spin": "singlet", "starts_relaxed": {"by the learned potential": 32, "by DFT, until clearly higher": 2}, "in_PBE0-D3(BJ)": {"bonds_to_the_centre": [{"ligand": "H", "count": 1, "distances_Å": {"Sb–H": 1.724}, "bond_order": 0.93, "relaxed_force_constant_N_per_m": 208, "ligand's_intrinsic_charge_e": -0.14}, {"ligand": "H", "count": 1, "distances_Å": {"Sb–H": 1.712}, "bond_order": 0.95, "relaxed_force_constant_N_per_m": 221, "ligand's_intrinsic_charge_e": -0.12}, {"ligand": "NHtBu", "count": 1, "distances_Å": {"Sb–N": 2.027}, "bond_order": 0.91, "relaxed_force_constant_N_per_m": 251, "ligand's_intrinsic_charge_e": -0.32}], "angles_degrees": {"H–Sb–H": [90], "H–Sb–N": [96, 100]}, "centre's_charge_e": {"intrinsic": 0.58, "Bader": 1.2}, "dipole_moment_D": 0.82, "highest_filled_level_eV": -6.63, "orbital_gap_eV": 6.03, "zero_point_energy_kJ_per_mol": 398.6, "entropy_at_298_K_J_per_mol_K": 392, "strongest_harmonic_infrared_bands_[cm⁻¹,km/mol]": [[1249, 112], [1896, 189], [1947, 164], [3039, 54], [3124, 52]], "atoms_Å": "Sb 0.000 0.000 0.000; H 0.821 -1.294 -0.791; H -0.228 -0.985 1.382; C -1.781 -1.964 -2.541; C -2.451 -1.503 -1.248; C -3.928 -1.223 -1.513; C -2.326 -2.585 -0.186; N -1.871 -0.255 -0.739; H -0.716 -2.147 -2.382; H -1.885 -1.204 -3.319; H -2.228 -2.890 -2.912; H -4.430 -2.113 -1.900; H -4.426 -0.909 -0.595; H -4.043 -0.427 -2.254; H -1.281 -2.838 0.004; H -2.775 -2.254 0.752; H -2.833 -3.494 -0.514; H -2.078 0.508 -1.369"}}, {"species": "SbH2(NH2)", "name": "amidodihydridoantimony", "formula": "H4NSb", "spin": "singlet", "starts_relaxed": {"by the learned potential": 24, "by DFT, until clearly higher": 3}, "in_PBE0-D3(BJ)": {"bonds_to_the_centre": [{"ligand": "H", "count": 1, "distances_Å": {"Sb–H": 1.724}, "bond_order": 0.94, "relaxed_force_constant_N_per_m": 209, "ligand's_intrinsic_charge_e": -0.13}, {"ligand": "H", "count": 1, "distances_Å": {"Sb–H": 1.711}, "bond_order": 0.96, "relaxed_force_constant_N_per_m": 224, "ligand's_intrinsic_charge_e": -0.11}, {"ligand": "NH2", "count": 1, "distances_Å": {"Sb–N": 2.038}, "bond_order": 0.91, "relaxed_force_constant_N_per_m": 242, "ligand's_intrinsic_charge_e": -0.35}], "angles_degrees": {"H–Sb–H": [90], "H–Sb–N": [93, 99]}, "centre's_charge_e": {"intrinsic": 0.59, "Bader": 1.2}, "dipole_moment_D": 1.03, "highest_filled_level_eV": -7.33, "orbital_gap_eV": 6.42, "zero_point_energy_kJ_per_mol": 102.3, "entropy_at_298_K_J_per_mol_K": 284, "strongest_harmonic_infrared_bands_[cm⁻¹,km/mol]": [[522, 128], [699, 51], [849, 40], [1901, 228], [1955, 180]], "atoms_Å": "Sb 0.000 0.000 0.000; H -0.971 -1.294 -0.595; H -1.138 0.297 1.243; N -0.705 1.509 -1.175; H -1.654 1.370 -1.495; H -0.119 1.639 -1.989"}}, {"species": "Me2C=CH2", "name": "isobutene", "formula": "C4H8", "smiles": "C=C(C)C", "spin": "singlet"}], "run_times": ["search over shapes, conformers and spins, with the learned potential OrbMol-v2, 3 runs (6 to 18 atoms): 18 to 125 s each on 4 vCPUs (AMD EPYC, Intel Xeon).", "PBE0-D3(BJ) relaxations and vibrations, in the DFT code (18 atoms): 173 s on 8 vCPUs (AMD EPYC).", "single points in four functionals, with PBE0's charges and bond orders, in the DFT code, 2 runs (18 atoms): 105 to 197 s each on 8 vCPUs (AMD EPYC).", "PBE0-D3(BJ) relaxations and vibrations, in the DFT code, 2 runs (6 to 12 atoms): 16 to 89 s each on 4 vCPUs (AMD EPYC).", "single points in four functionals, with PBE0's charges and bond orders, in the DFT code, 2 runs (6 to 12 atoms): 39 to 53 s each on 4 vCPUs (AMD EPYC).", "PBE0 single points without and with spin–orbit coupling, in the DFT code, 4 runs (6 to 18 atoms): 4 to 21 s each on 4 vCPUs (AMD EPYC).", "CCSD(T) in a triple-zeta basis, and MP2 in a quadruple-zeta one, in the DFT code, 2 runs (18 atoms): 163 to 203 s each on 16 vCPUs (AMD EPYC).", "CCSD(T) in a triple-zeta basis, and MP2 in a quadruple-zeta one, in the DFT code, 2 runs (6 to 12 atoms): 15 to 16 s each on 8 vCPUs (AMD EPYC).", "search for the saddle point, with the learned potential OrbMol-v2 (18 atoms): 233 s on 4 vCPUs (AMD EPYC).", "PBE0-D3(BJ) saddle search and vibrations, in the DFT code (18 atoms): 138 s on 8 vCPUs (Intel Xeon)."]}